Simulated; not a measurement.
{"formula": "GaN", "space_group": "P6_3mc", "property": "a dopant's or impurity's charge states, levels and formation energy", "of": {"defect": "interstitial O"}, "series": ["Guests between the atoms in GaN (P6_3mc)", "O between the atoms in different crystals"], "results": {"r²SCAN": {"method": {"name": "r²SCAN supercell at one k-point, searched from several starting structures in PBEsol, with more supplied afterwards, corrected for its size, and set against HSE06's band edges, with the energies of the states that are stable or nearly so from a larger supercell of 140 atoms", "program": "VASP 6.6.1 for the supercells and the alignment of the band edges, and our DFT code for the host's permittivities, gap in HSE06 and competing phases, with our own scripts for the search, the relaxations and the size correction", "known_error": "As it's run here, against 10 measured levels of interstitials (all in Si or Ge), this method was 0.08 eV off on average, or 7% of the gap (18% at worst), where guessing mid-gap is 27% off. Any that it didn't find in the gap (2) count as at its edge. That passed our mark. The tests of the method as it's run here weren't blind: the calculation, and our rules for which values count, were refined after results on those cases had been seen, though nothing was fitted to them. Formation energies were checked only for 8 interstitial 3d metals in Si, and were 0.43 eV (16%) from measured ones on average, and mostly too low.", "formation_energies": "They are VASP's, all lowered by 0.01 eV, which is our DFT code's difference from it on single points at a charge of 0, each with its own elements. That is because VASP's PAW files here are lighter. At a charge of +3 the shifted energy still lies about 0.12 eV above our DFT code's."}, "values": {"host_band_gap_in_HSE06_eV": 3.21, "stable_charges": [2, 1, 0, -2], "further_charges_may_be_stable": true, "transition_levels": [{"charges": "+2/+1", "above_valence_band_eV": 1.44, "below_conduction_band_eV": 1.77}, {"charges": "+1/0", "above_valence_band_eV": 1.55, "below_conduction_band_eV": 1.66}, {"charges": "0/-2", "above_valence_band_eV": 2.68, "below_conduction_band_eV": 0.53}], "formation_energy_with_fermi_level_at_valence_band_top_eV": {"+2": 2.12, "+1": 3.57, "0": 5.12, "-1": 8.6, "-2": 10.48}, "formation_energy_with_fermi_level_in_mid_gap_eV": 5.12, "growth_for_these_energies": {"favours_the_defect": "most", "chemical_potentials_from_elements_at_0_K_eV": {"O": -3.3}, "in_equilibrium_with": ["N₂ gas at 1000 K and 1 bar", "solid Ga₂O₃ from the Materials Project"]}, "unpaired_electrons": {"+2": 2, "+1": 1, "0": 0, "-2": 0}, "capture_of_a_carrier": {"charge_before": 1, "captures": "electron", "zero_phonon_line_eV": 1.66, "relaxation_energy_eV": 1.29, "mean_phonon_energy_meV": null, "huang_rhys_factor": null, "classical_barrier_to_nonradiative_capture_eV": null, "emission_peak_if_radiative_eV": null, "emission_width_at_300_K_eV": null}}, "bader_charges": {"method": "Bader's partition of r²SCAN's density in our DFT code, on VASP's structures and spins, in units of e. They are usually much smaller than formal charges.", "by_the_cell's_charge": {"+3": {"guest": -1.33, "nearest_neighbours": [{"element": "Ga", "count": 4, "mean_charge": 1.73, "in_the_perfect_crystal": 1.67}]}, "+2": {"guest": -1.33, "nearest_neighbours": [{"element": "Ga", "count": 4, "mean_charge": 1.72, "in_the_perfect_crystal": 1.67}]}, "+1": {"guest": -1.34, "nearest_neighbours": [{"element": "Ga", "count": 4, "mean_charge": 1.72, "in_the_perfect_crystal": 1.67}]}, "0": {"guest": -0.95, "nearest_neighbours": [{"element": "N", "count": 1, "mean_charge": -1.0, "in_the_perfect_crystal": -1.67}]}, "−2": {"guest": -1.4, "nearest_neighbours": [{"element": "Ga", "count": 3, "mean_charge": 1.73, "in_the_perfect_crystal": 1.67}, {"element": "N", "count": 1, "mean_charge": -1.65, "in_the_perfect_crystal": -1.67}]}}}, "second_code": {"method": "Our DFT code repeated the stable states in r²SCAN as single points on VASP's structures and spins, with its own PAW files and its own energies of the elements. It then searched each for a lower electronic state, with the spin free and the atoms held. The structures, the band edges, any change in a larger supercell and any hydrogen-like estimate are taken from the first calculation, so those aren't checked.", "levels_above_valence_band": {"(+2/+1)": {"VASP_eV": 1.44, "dft_eV": 1.48, "difference_as_percent_of_the_gap": 1.1}, "(+1/0)": {"VASP_eV": 1.55, "dft_eV": 1.56, "difference_as_percent_of_the_gap": 0.4}, "(0/−2)": {"VASP_eV": 2.68, "dft_eV": 2.69, "difference_as_percent_of_the_gap": 0.4}}, "formation_energy_from_the_elements_in_mid_gap": {"VASP_eV": 1.83, "dft_eV": 1.82, "difference_as_percent": -0.7}, "search_by_charge": {"+3": "It found no state more than 0.05 eV lower.", "+2": "It found no state more than 0.05 eV lower.", "+1": "It found no state more than 0.05 eV lower.", "0": "It found no state more than 0.05 eV lower.", "−2": "It found no state more than 0.05 eV lower."}}, "g0w0": {"method": "Our DFT code ran G₀W₀ from r²SCAN, without spin–orbit coupling, on the host's own cell, with a k-mesh of 5×5×3, and on the defect's closed shells, with the supercell's 72 sites and one k-point. A closed shell's quasiparticle gives the level with the atoms held, and our own code corrects that for the cell's size, taking its charge as a point. VASP's energy of the relaxation that follows is added where an electron leaves, and subtracted where one arrives. A level that takes several electrons at once is the mean of its steps. These levels weren't converged in the cell's size or checked against measurements, and a d or f level can depend strongly on the functional from which G₀W₀ starts.", "host's_gap_eV": 3.54, "levels": {"(+1/0)": {"r²SCAN's_level_as_percent_of_HSE06's_gap": 48, "G₀W₀'s_level_above_its_valence_band_eV": 1.34, "as_percent_of_its_gap": 38, "steps": [{"from_charge": 0, "to_charge": 1, "G₀W₀'s_level_with_the_atoms_held_eV": 0.02, "r²SCAN's_relaxation_energy_eV": 1.17, "change_in_a_larger_supercell_eV": 0.15}]}}}}, "HSE06": {"method": {"name": "HSE06 supercell at one k-point, with the atoms relaxed from where r²SCAN left them after a search in PBEsol, and from the structures that were supplied afterwards, and corrected for its size, with r²SCAN's changes of energy in a larger supercell of 140 atoms", "program": "Our DFT code, after the semilocal runs in VASP 6.6.1, with our own scripts for the search, the relaxations and the size correction", "known_error": "As it's run here, against 9 measured levels of interstitials (all in Si or Ge), this method was 0.13 eV off on average, or 12% of the gap (28% at worst), where guessing mid-gap is 26% off. Any that it didn't find in the gap (2) count as at its edge. That missed our pass mark, since it lacked over a fifth of the levels. It gave no value for 1 more. The tests of the method as it's run here weren't blind: the calculation, and our rules for which values count, were refined after results on those cases had been seen, though nothing was fitted to them."}, "values": {"host_band_gap_eV": 3.21, "stable_charges": [2, 1, 0, -2], "transition_levels": [{"charges": "+2/+1", "above_valence_band_eV": 1.43, "below_conduction_band_eV": 1.78}, {"charges": "+1/0", "above_valence_band_eV": 1.49, "below_conduction_band_eV": 1.72}, {"charges": "0/-2", "above_valence_band_eV": 2.79, "below_conduction_band_eV": 0.42}], "capture_of_a_carrier": {"charge_before": 1, "captures": "electron", "zero_phonon_line_eV": 1.72, "relaxation_energy_eV": 1.34, "mean_phonon_energy_meV": null, "huang_rhys_factor": null, "classical_barrier_to_nonradiative_capture_eV": null, "emission_peak_if_radiative_eV": null, "emission_width_at_300_K_eV": null}, "further_charges_may_be_stable": true}}, "DD-RSH-CAM": {"method": {"name": "DD-RSH-CAM supercell at one k-point, with the atoms relaxed from where r²SCAN left them after a search in PBEsol, and from the structures that were supplied afterwards, and corrected for its size, with r²SCAN's changes of energy in a larger supercell of 140 atoms", "program": "Our DFT code, after the semilocal runs in VASP 6.6.1, with our own scripts for the search, the relaxations and the size correction", "known_error": "As it's run here, against 9 measured levels of interstitials (all in Si or Ge), this method was 0.23 eV off on average, or 20% of the gap (54% at worst), and mostly too high, where guessing mid-gap is 26% off. Any that it didn't find in the gap (2) count as at its edge. That missed our pass mark, since it lacked over a fifth of the levels. It gave no value for 1 more. The tests of the method as it's run here weren't blind: the calculation, and our rules for which values count, were refined after results on those cases had been seen, though nothing was fitted to them."}, "values": {"host_band_gap_eV": 3.63, "stable_charges": [2, 0, -2], "further_charges_may_be_stable": true, "transition_levels": [{"charges": "+2/0", "above_valence_band_eV": 1.91, "below_conduction_band_eV": 1.72}, {"charges": "0/-2", "above_valence_band_eV": 3.19, "below_conduction_band_eV": 0.44}]}}}, "agreement": "The functionals r²SCAN, HSE06 and DD-RSH-CAM agree that this defect can turn positive (a donor level) or negative (an acceptor level), but not on its charges: in r²SCAN and HSE06 it is stable at a charge of +2, +1, 0 and −2; in DD-RSH-CAM at +2, 0 and −2. A level counts here however deep it is, and needn't dope the crystal. Further charges may be stable in each. Of the levels that can be compared, (0/−2) differs most: r²SCAN, HSE06 and DD-RSH-CAM put it 83%, 87% and 88% of the way up their gaps, and differ by 5% of the gap. These results aren't independent: they share the structures that were supplied, the hybrids otherwise start from r²SCAN's structures and spins, or from each other's, and try no other charge, and r²SCAN takes HSE06's band edges.", "formation_energy_from_the_elements_in_mid_gap": {"about": "The guest comes from its element at 0 K, and any atom that it replaces returns to its own, so no compound limits their chemical potentials. The Fermi level is in the middle of HSE06's gap, and each method has its own lowest charge there. The elements have r²SCAN's structures and magnetic orders in each method, but for weak moments and moves worth under 0.05 eV, and any change that r²SCAN found in a larger supercell is added in each. Unless it's noted otherwise, the r²SCAN and rev-vdW-DF2 values are VASP's, shifted by our DFT code's difference from it on single points in r²SCAN. The HSE06 value comes from the same code and supercells as its levels, with no dispersion forces. The rev-vdW-DF2 value comes from single points in VASP on r²SCAN's structures and spins, at each charge within 0.5 eV of the lowest in r²SCAN. HSE06's and rev-vdW-DF2's formation energies haven't been checked against measurements.", "r²SCAN": {"program": "VASP, shifted towards our DFT code", "charge": 0, "energy_eV": 1.82}, "HSE06": {"program": "our DFT code", "charge": 0, "energy_eV": 1.92, "by_charge_with_fermi_level_at_valence_band_top_eV": {"+2": -1.0, "+1": 0.43, "0": 1.92, "−2": 7.5}}, "rev-vdW-DF2": {"program": "VASP, shifted towards our DFT code", "charge": 0, "energy_eV": 1.75}, "agreement": {"on_the_sign": "they agree", "spread_eV": 0.17, "spread_as_percent_of_the_mean_size": 9}}, "explaining_quantities": {"about": "These are for the first supercell, and the charges that came out stable, except those whose energy is only an estimate. Each functional relaxes from the last one's structure, and stops once it's predicted to gain under 8 meV more (16 in r²SCAN, after its first step), so distances may be a few hundredths of an Å off its own minimum, or still the last one's. One k-point can split bonds that should be equal, by as much as 6% for a soft centre in a narrow gap, and so a splitting of that size doesn't show a real distortion. A guest's move off its site may be false too. Orbitals are Kohn–Sham ones at the supercell's one k-point, which misses the band edges, and count from that functional's own valence-band top with no correction for the cell's charge, so they aren't transition levels. The nearest atoms needn't all be bonded.", "host_band_edges_on_r²SCAN's_structure_with_the_mean_potentials_aligned": {"r²SCAN": {"valence_band_top_eV": 0.0, "conduction_band_bottom_eV": 2.33}, "HSE06": {"valence_band_top_eV": -0.56, "conduction_band_bottom_eV": 2.65}}, "host_static_permittivity_in_r²SCAN_principal_values": [9.6, 9.6, 10.6], "r²SCAN": {"moments_and_shares": "within VASP's atomic spheres", "by_charge": {"+3": {"is_settled": false, "no_atom_moved_in_this_functional": true, "nearest_atoms_Å": {"Ga": [1.94, 2.02, 2.02, 2.04]}, "largest_move_of_a_host_atom_Å": 2.55, "the_cell's_moment_μB": 1, "moment_on_the_guest_μB": 0.0, "highest_filled_orbital": {"eV": -0.16, "percent_on_the_guest": 0}, "lowest_empty_orbital": {"eV": 0.5, "percent_on_the_guest": 1}}, "+2": {"no_atom_moved_in_this_functional": true, "nearest_atoms_Å": {"Ga": [1.97, 2.0, 2.03, 2.03]}, "largest_move_of_a_host_atom_Å": 2.5, "the_cell's_moment_μB": 2, "moment_on_the_guest_μB": 0.01, "highest_filled_orbital": {"eV": 0.05, "percent_on_the_guest": 0}, "lowest_empty_orbital": {"eV": 1.81, "percent_on_the_guest": 1}}, "+1": {"nearest_atoms_Å": {"Ga": [1.97, 1.97, 1.99, 2.08]}, "largest_move_of_a_host_atom_Å": 2.45, "the_cell's_moment_μB": 1, "moment_on_the_guest_μB": 0.01, "highest_filled_orbital": {"eV": 0.75, "percent_on_the_guest": 1}, "lowest_empty_orbital": {"eV": 1.95, "percent_on_the_guest": 2}}, "0": {"nearest_atoms_Å": {"N": [1.45, 2.43], "Ga": [1.82, 1.96]}, "largest_move_of_a_host_atom_Å": 0.53, "the_cell's_moment_μB": 0, "highest_filled_orbital": {"eV": 0.12, "percent_on_the_guest": 19}, "lowest_empty_orbital": {"eV": 3.37, "percent_on_the_guest": 0}}, "-2": {"nearest_atoms_Å": {"Ga": [1.91, 1.92, 1.92], "N": [2.33, 2.34, 2.34]}, "largest_move_of_a_host_atom_Å": 0.21, "the_cell's_moment_μB": 0, "highest_filled_orbital": {"eV": 0.78, "percent_on_the_guest": 38}, "lowest_empty_orbital": {"eV": 3.5, "percent_on_the_guest": 0}}}}, "HSE06": {"moments_and_shares": "Hirshfeld's and Voronoi's, in our DFT code", "by_charge": {"+2": {"nearest_atoms_Å": {"Ga": [1.96, 2.0, 2.03, 2.04]}, "largest_move_of_a_host_atom_Å": 2.5, "the_cell's_moment_μB": 2, "moment_on_the_guest_μB": 0.01, "highest_filled_orbital": {"eV": -0.04, "percent_on_the_guest": 0}, "lowest_empty_orbital": {"eV": 2.82, "percent_on_the_guest": 1}}, "+1": {"nearest_atoms_Å": {"Ga": [1.97, 1.97, 1.99, 2.08]}, "largest_move_of_a_host_atom_Å": 2.45, "the_cell's_moment_μB": 1, "moment_on_the_guest_μB": 0.01, "highest_filled_orbital": {"eV": 0.7, "percent_on_the_guest": 1}, "lowest_empty_orbital": {"eV": 2.92, "percent_on_the_guest": 2}}, "0": {"nearest_atoms_Å": {"N": [1.44, 2.43], "Ga": [1.81, 1.95]}, "largest_move_of_a_host_atom_Å": 0.53, "the_cell's_moment_μB": 0, "highest_filled_orbital": {"eV": 0.05, "percent_on_the_guest": 16}, "lowest_empty_orbital": {"eV": 4.28, "percent_on_the_guest": 0}}, "-2": {"nearest_atoms_Å": {"Ga": [1.87, 1.87, 1.88], "N": [2.36]}, "largest_move_of_a_host_atom_Å": 0.18, "the_cell's_moment_μB": 0, "highest_filled_orbital": {"eV": 0.67, "percent_on_the_guest": 36}, "lowest_empty_orbital": {"eV": 4.39, "percent_on_the_guest": 0}}}}, "DD-RSH-CAM": {"moments_and_shares": "Hirshfeld's and Voronoi's, in our DFT code", "by_charge": {"+3": {"is_settled": false, "nearest_atoms_Å": {"Ga": [1.91, 2.01, 2.03, 2.04]}, "largest_move_of_a_host_atom_Å": 2.53, "the_cell's_moment_μB": 1, "moment_on_the_guest_μB": 0.0, "highest_filled_orbital": {"eV": -0.19, "percent_on_the_guest": 0}, "lowest_empty_orbital": {"eV": 2.57, "percent_on_the_guest": 1}}, "+2": {"nearest_atoms_Å": {"Ga": [1.95, 1.99, 2.02, 2.03]}, "largest_move_of_a_host_atom_Å": 2.5, "the_cell's_moment_μB": 2, "moment_on_the_guest_μB": 0.01, "highest_filled_orbital": {"eV": -0.16, "percent_on_the_guest": 0}, "lowest_empty_orbital": {"eV": 3.68, "percent_on_the_guest": 1}}, "0": {"nearest_atoms_Å": {"N": [1.44, 2.43], "Ga": [1.81, 1.94]}, "largest_move_of_a_host_atom_Å": 0.53, "the_cell's_moment_μB": 0, "highest_filled_orbital": {"eV": 0.0, "percent_on_the_guest": 14}, "lowest_empty_orbital": {"eV": 4.8, "percent_on_the_guest": 0}}, "-2": {"nearest_atoms_Å": {"Ga": [1.86, 1.87, 1.87], "N": [2.36]}, "largest_move_of_a_host_atom_Å": 0.18, "the_cell's_moment_μB": 0, "highest_filled_orbital": {"eV": 0.58, "percent_on_the_guest": 33}, "lowest_empty_orbital": {"eV": 4.92, "percent_on_the_guest": 0}}}}}, "structure": {"host": {"relaxed_in": "r²SCAN", "relaxed_by": "our DFT code", "cell": {"a": 3.184, "c": 5.184}, "sites": [["Ga", "2b", "1/3", "2/3", 0], ["N", "2b", "1/3", "2/3", 0.3768]], "starting_structure": "a calculated one from the Materials Project"}, "defect_in_r²SCAN": {"supercell_vectors_Å": [[9.552, 0.0, 0.0], [4.776, 8.272, 0.0], [0.0, 0.0, 10.369]], "the_16_nearest_atoms_from_the_guest_by_charge_Å": {"+3, not settled": [["Ga", -1.68, 0.94, 0.28], ["Ga", -0.03, 0.02, -2.02], ["Ga", -0.05, -1.89, 0.73], ["Ga", 1.61, 1.0, 0.74], ["N", -1.26, 0.75, 2.26], ["N", 1.54, 0.97, -2.48], ["N", -0.07, -1.82, -2.48], ["N", -1.66, 0.95, -2.45], ["N", 3.12, 0.03, 0.1], ["N", 1.54, -2.72, 0.11], ["N", -1.66, -2.7, 0.11], ["N", 1.52, 2.8, 0.12], ["N", -0.07, -1.8, 2.67], ["N", 1.55, 0.98, 2.67], ["N", -1.64, 2.8, 0.07], ["N", -3.28, 0.01, 0.06]], "+2": [["Ga", -1.66, 0.98, 0.39], ["Ga", -0.06, 0.03, -2.0], ["Ga", -0.07, -1.88, 0.77], ["Ga", 1.6, 1.0, 0.77], ["N", -1.21, 0.73, 2.25], ["N", 1.52, 0.98, -2.47], ["N", -0.09, -1.81, -2.47], ["N", 1.53, -2.71, 0.12], ["N", 3.11, 0.04, 0.12], ["N", -1.68, 0.97, -2.45], ["N", -1.67, -2.69, 0.13], ["N", 1.5, 2.8, 0.13], ["N", 1.55, 0.97, 2.7], ["N", -0.07, -1.83, 2.7], ["N", -3.27, 0.04, 0.08], ["N", -1.67, 2.83, 0.08]], "+1": [["Ga", -1.68, 0.82, 0.6], ["Ga", 1.68, 0.83, 0.61], ["Ga", 0.05, 0.09, -1.99], ["Ga", 0.0, -2.06, 0.31], ["N", 0.32, -1.76, -1.92], ["N", 1.57, 2.61, -0.11], ["N", -1.6, 2.6, -0.1], ["N", 1.59, 0.77, 2.51], ["N", -0.02, -1.98, 2.36], ["N", -1.61, 0.77, 2.51], ["Ga", -0.02, -0.17, 3.08], ["N", 3.16, -0.16, -0.11], ["N", -3.18, -0.16, -0.11], ["N", -1.59, 0.76, -2.67], ["N", 1.62, 0.81, -2.71], ["N", -1.66, -2.94, -0.14]], "0": [["N", 0.67, 0.32, 1.24], ["Ga", 0.56, 0.25, -1.71], ["Ga", -1.11, -0.71, 1.45], ["N", -1.09, -0.7, -2.05], ["Ga", 0.6, 2.2, 1.46], ["N", -2.64, 0.25, 0.73], ["Ga", 2.26, -0.69, 1.45], ["N", -1.03, -2.5, 0.73], ["Ga", -2.57, 0.25, -1.23], ["Ga", -1.01, -2.46, -1.24], ["N", 0.59, 2.15, -1.94], ["N", 2.21, -0.67, -1.93], ["N", -1.0, 3.01, 0.73], ["N", 2.17, -2.48, 0.73], ["Ga", -0.99, 3.01, -1.23], ["Ga", 2.17, -2.48, -1.23]], "-2": [["Ga", -1.5, -0.86, -0.82], ["Ga", 0.01, 1.74, -0.81], ["Ga", 1.51, -0.86, -0.81], ["N", -1.73, -1.0, 1.21], ["N", 1.74, -0.99, 1.21], ["N", 0.01, 2.0, 1.22], ["Ga", 0.0, -1.76, 1.66], ["Ga", -1.53, 0.89, 1.67], ["Ga", 1.55, 0.9, 1.68], ["N", 0.01, -1.93, -1.61], ["N", -1.67, 0.98, -1.61], ["N", 1.69, 0.97, -1.6], ["Ga", 0.01, -3.67, -0.88], ["Ga", -3.18, 1.85, -0.88], ["Ga", 3.2, 1.85, -0.88], ["N", 0.0, -3.66, 1.08]]}}}, "notes": {"on all the methods": ["Charges from +3 to −2 were calculated, in a supercell of 72 atoms whose images lie 9.6 Å apart. There, at one mean-value k-point, away from Γ, VASP relaxed 62 defect structures with PBEsol, and then, with r²SCAN, the best at each charge that the defect held. A relaxation stops, often at its first step in the second functional, once it is predicted to gain under 4 meV more in the first or 8 meV in the second (16 after its first step), and that gain is counted. One that runs out of steps may have up to 50 meV left. The size correction (after Kumagai and Oba) uses a static permittivity of 9.6 to 10.6 by axis. Of the structures in PBEsol, 36 began from random places, at charges of +1, 0 and −2, and seven of these came to no usable end. Where PBEsol left other forms near the best there, the lowest few were relaxed in r²SCAN too. Last, five in PBEsol began from the best structure of a nearby charge. That stage found no clearly lower state that is counted. After all that, three more structures were supplied, since other runs of ours suggested a lower state or a further stable charge. At +1 there was one that we had reached by relaxations, at this charge or others, from a starting structure with the guest in a host atom's place and that atom beside it. At +3 and +2 there were two that we had reached by relaxations, at this charge or others, from a structure that our searches by DFT had found for another guest in this crystal. Each was relaxed in r²SCAN in the first supercell and, if it was sound there, in the larger one, which decides. That lowered r²SCAN's own state by 2.35 eV at +2 and 0.38 eV at +1. At +3 it gave the only state that the defect holds by itself in r²SCAN. This study's search in PBEsol hadn't reached +3. Each form that we had reached so was also tried in PBEsol at any nearby charge where it seemed promising, and only the best were supplied.", "But for what was supplied, only its likeliest places and some random ones were calculated, so a lower one may have been missed.", "A guest that takes a host atom's site, and leaves that atom between the others, can count as this defect too, but the search often misses such forms. The values aren't compared with those of the two as separate defects, which may cost less.", "Only the nearest neighbours are listed, so longer bonds may be left out.", "Every value leaves out spin–orbit coupling, which in r²SCAN hardly changes the host's gap.", "The host was relaxed with its symmetry kept. On a coarser k-mesh that both codes took, VASP's gap with the supercell's PAW files differs from our DFT code's in HSE06 by −0.009 eV (−0.3%), and in DD-RSH-CAM by −0.003 eV (−0.1%).", "DD-RSH-CAM's share of exact exchange comes from the electronic permittivity in r²SCAN, and wasn't made self-consistent. Fitted to the screening in the random-phase approximation on r²SCAN's bands, its inverse range is 1.44 Å⁻¹.", "The search can still miss a lower structure. In 91 settled defects of a random sample, twelve further random starting structures at each charge that they held lowered the least energy at some Fermi level by over 0.1 eV in 11, in r²SCAN's first supercell. The median of those falls was 0.4 eV (17% of the gap), and the largest 1.9 eV. Counting unstable charges too, 27 of 424 states fell by over 0.1 eV. This record's values include no such further random structures.", "To scale any error here, 0.1 eV is 3.1% of this crystal's gap in HSE06. The tests and other runs of ours that the methods' notes cite mostly used earlier builds of the programs."], "on r²SCAN": ["Aligned by the mean electrostatic potential, HSE06's valence-band top lies 0.56 eV below r²SCAN's, and its conduction-band bottom 0.32 eV above r²SCAN's, whose gap is 2.33 eV with the supercell's settings. Unless it is said below, a deep level stays put while those edges move, so its depth changes by that edge's shift.", "With r²SCAN, VASP also relaxed the states that are stable or nearly so in a larger supercell, of 140 atoms whose images lie 12.2 Å apart, and corrected them likewise. That changed their energies by +0.02 eV at +3, −0.05 eV at +2, −0.12 eV at +1, +0.04 eV at 0, −0.05 eV at −1 and −0.18 eV at −2. The results include those changes, while the structures and the relaxation that follows a capture are the first cell's. Any other charge takes the change of the nearest one that was repeated. Counting from the valence-band top, the first cell alone gave (+3/+2) at 0.07 eV; (+2/0) at 1.45 eV; (0/−2) at 2.79 eV. Not all of that is settled. A still larger cell might move (+1/0) and (0/−2) by up to as much again, either way.", "The level (0/−2) takes more than one electron at once (negative U), and there the charge −1 lies 0.80 eV higher.", "At a charge of −2, it has 3 Ga at 1.92 Å and 1 N at 2.33 Å. At a charge of 0, it has 1 N at 1.45 Å. At a charge of +1, with one unpaired electron and 56% of the atoms' spin on one N, it has 4 Ga at 1.97 to 2.08 Å, and one N atom has moved 2.4 Å away from it, and two N have formed a bond of 1.36 Å. At a charge of +2, with two unpaired electrons and 73% of the atoms' spin on two N, it has 4 Ga at 1.97 to 2.03 Å, and one N atom has moved 2.5 Å away from it, and two N have formed a bond of 1.27 Å. At a charge of +3, with one unpaired electron and 70% of the atoms' spin on two N, it has 4 Ga at 1.94 to 2.04 Å, and one N atom has moved 2.6 Å away from it, and two N have formed a bond of 1.20 Å.", "From its element at 0 K, whatever else that would form, it costs 3.30 eV less.", "At a charge of +1 the defect can capture an electron from the conduction-band bottom, which frees 1.66 eV. The atoms then rearrange, by 13.6 amu^½ Å in mass-weighted distance, and give 1.29 eV to phonons, so the emission peaks at 0.37 eV. Of that relaxation, 0.14 eV is the correction for the cell's size, mostly for the ions' polarisation beyond it. The motion and its forces are only those within the cell. An atom moves by 1.5 Å or more, even to the nearest copy of the final structure. Any error in HSE06's gap passes into these energies. So this capture's relaxation may include a step from one well to another, which one pair of parabolas doesn't describe, and no phonon energy, Huang–Rhys factor, barrier or width is given. By these energies so much of what the capture frees goes to phonons that it would hardly give light, so its peak is only for information. In our tests of an earlier version of this method in GaN, emission peaks were 0.15 to 0.9 eV too low, or 4 to 26% of its gap.", "The study stops at a charge of +3, though the defect may have more electrons to lose. So a level may be missing, and the formation energy too high where the Fermi level is low.", "At a charge of +3 the last hole lies on the host, is repelled by the defect, and is bound by less than the valence-band top moves from r²SCAN to HSE06, so that charge isn't counted. Whether a charge more positive than +2 is stable isn't known, since that turns on an energy that this method can't give.", "These numbers aren't settled, and are only for information. With the Fermi level at the valence-band top, the formation energy came out at 2.12 eV at a charge of +3. Counted from the valence-band top, the runs put the level (+3/+2) at 0.00 eV.", "N₂ and O₂ are taken as no richer than at 1000 K and 1 bar, and all else is at 0 K.", "The charge +1 is stable by only 0.05 eV, which is within this method's error, so it may not be stable at all. HSE06 often makes so wide a gap too narrow, by a few tenths of an eV or, in the widest, by over 2 eV, so levels may lie further from one edge or both than is given, and one just inside the true gap may be missed. The edges' error also passes into the formation energies of charged states, and of those with a shallow or localised carrier.", "The chemical potentials rest on energies at 0 K in r²SCAN, by our DFT code, of the elements, the host and any competing phases, each relaxed within its symmetry and searched for lower magnetic states in small cells. Those phases were picked from lists of known and predicted crystals by earlier calculations and learned potentials' estimates, so one may have been missed. Unmeasured cells that seem to be only the host with a little of the guest weren't counted.", "At a charge of +3, +2 and +1 it has in effect taken one N's site in the first supercell, so the atom without a site is the host's."], "on HSE06": ["Our DFT code then relaxed the perfect cell and eight of the defect's structures in HSE06, on the same lattice. The perfect cell's atoms hardly moved. The valence-band top and the gap of 3.21 eV are HSE06's by our DFT code for the crystal's own cell, whose atoms were relaxed likewise, but on a k-mesh and with its symmetry kept. That hardly changed the gap.", "At each structure's end our DFT code searched for a lower electronic state, with the net spin free. The atoms were held in that search, so it can miss a state that is lower only once they have moved. For the states that count it found none more than 0.03 eV lower.", "Last, this hybrid relaxed the defect straight from each supplied structure. At +3, +2 and +1 that gave the state that counts, whose gain on relaxing is from there.", "With r²SCAN, VASP also relaxed the states that are stable or nearly so in a larger supercell, of 140 atoms whose images lie 12.2 Å apart, and corrected them likewise. That changed their energies by +0.02 eV at +3, −0.05 eV at +2, −0.12 eV at +1, +0.04 eV at 0, −0.05 eV at −1 and −0.18 eV at −2. HSE06 wasn't run in that cell, and its energies at those charges are given the same changes. A still larger cell might move a level by up to as much again, either way. Any other charge takes the change of the nearest one that was repeated.", "As the Fermi level rises through the gap, the defect's charge goes from +2 to +1, then 0, then −2. (+2/+1) lies 1.43 eV above the valence-band top and 1.78 eV below the conduction-band bottom. (+1/0) lies 1.49 eV above the valence-band top and 1.72 eV below the conduction-band bottom. (0/−2) lies 2.79 eV above the valence-band top and 0.42 eV below the conduction-band bottom. It takes more than one electron at once (negative U), and there the charge −1 lies 1.05 eV higher.", "Counting from the valence-band top, the study from r²SCAN's energies, in the same gap, has (+3/+2) at 0.00 eV; (+2/+1) at 1.44 eV; (+1/0) at 1.55 eV; (0/−2) at 2.68 eV. Not all of that study's levels are settled.", "At a charge of −2, it has 3 Ga at 1.87 Å. At a charge of 0, it has 1 N at 1.44 Å. At a charge of +1, with one unpaired electron and 55% of the atoms' spin on one N, it has 4 Ga at 1.97 to 2.08 Å, and one N atom has moved 2.5 Å away from it, and two N have formed a bond of 1.35 Å. At a charge of +2, with two unpaired electrons and 73% of the atoms' spin on two N, it has 4 Ga at 1.96 to 2.04 Å, and one N atom has moved 2.5 Å away from it, and two N have formed a bond of 1.27 Å.", "The defect's own relaxation in HSE06 gained 0.06 eV at +3, 0.01 eV at +2, 0.01 eV at +1, 0.01 eV at 0, 0.02 eV at −1 and 0.04 eV at −2.", "At a charge of +1 the defect can capture an electron from the conduction-band bottom, which frees 1.72 eV. The atoms then rearrange, by 13.5 amu^½ Å in mass-weighted distance, and give 1.34 eV to phonons, so the emission peaks at 0.38 eV. Of that relaxation, 0.14 eV is the correction for the cell's size, mostly for the ions' polarisation beyond it. The motion and its forces are only those within the cell. An atom moves by 1.5 Å or more, even to the nearest copy of the final structure. Any error in HSE06's gap passes into these energies. So this capture's relaxation may include a step from one well to another, which one pair of parabolas doesn't describe, and no phonon energy, Huang–Rhys factor, barrier or width is given. By these energies so much of what the capture frees goes to phonons that it would hardly give light, so its peak is only for information. This hybrid's light, as it's calculated here, wasn't checked against measurement.", "The charge +1 is stable by only 0.03 eV, which is within this method's error, so it may not be stable at all. HSE06 often makes so wide a gap too narrow, by a few tenths of an eV or, in the widest, by over 2 eV, so levels may lie further from one edge or both than is given, and one just inside the true gap may be missed.", "The search was cut short on the side of more positive charges, so one that isn't counted may be stable near the valence band.", "The search can miss holes that are trapped on separate anions, and the hybrid was given a further start for them only where its notes say so, on one choice of atoms. So a state with several holes may lie lower than any here, by some tenths of an eV or more, which would move or add levels on the valence band's side.", "At a charge of +2 and +1 it has in effect taken one N's site in the first supercell, so the atom without a site is the host's."], "on DD-RSH-CAM": ["Our DFT code then relaxed the perfect cell and nine of the defect's structures in DD-RSH-CAM, on the same lattice. The perfect cell's atoms hardly moved. The valence-band top and the gap of 3.63 eV are DD-RSH-CAM's by our DFT code for the crystal's own cell, whose atoms were relaxed likewise, but on a k-mesh and with its symmetry kept. That hardly changed the gap. DD-RSH-CAM's share of exact exchange falls from 100% at short range to 18% at long range, which is the inverse of the crystal's electronic permittivity, and is half way between at 0.3 Å.", "A charge of +3 isn't counted, since in r²SCAN the last carrier at +3 lies on the host, and is repelled by the defect.", "At each structure's end our DFT code searched for a lower electronic state, with the net spin free. The atoms were held in that search, so it can miss a state that is lower only once they have moved. For the states that count it found none more than 0.03 eV lower.", "Last, this hybrid relaxed the defect straight from each supplied structure. At +3, +2 and +1 that gave the state that counts, whose gain on relaxing is from there.", "With r²SCAN, VASP also relaxed the states that are stable or nearly so in a larger supercell, of 140 atoms whose images lie 12.2 Å apart, and corrected them likewise. That changed their energies by +0.02 eV at +3, −0.05 eV at +2, −0.12 eV at +1, +0.04 eV at 0, −0.05 eV at −1 and −0.18 eV at −2. DD-RSH-CAM wasn't run in that cell, and its energies at those charges are given the same changes. A still larger cell might move a level by up to as much again, either way. Any other charge takes the change of the nearest one that was repeated.", "As the Fermi level rises through the gap, the defect's charge seems to go from +3 to +2, then 0, then −2. (+3/+2) isn't settled, and came out 0.29 eV above the valence-band top and 3.34 eV below the conduction-band bottom. (+2/0) lies 1.91 eV above the valence-band top and 1.72 eV below the conduction-band bottom. It takes more than one electron at once, but there the charge +1 lies 0.01 eV higher, so near that a negative U isn't shown. (0/−2) lies 3.19 eV above the valence-band top and 0.44 eV below the conduction-band bottom. It takes more than one electron at once (negative U), and there the charge −1 lies 0.97 eV higher.", "Counting from the valence-band top, the study from r²SCAN's energies, in HSE06's gap of 3.2 eV, has (+3/+2) at 0.00 eV; (+2/+1) at 1.44 eV; (+1/0) at 1.55 eV; (0/−2) at 2.68 eV. That puts (+3/+2) 3.21 eV, (+2/+1) 1.77 eV, (+1/0) 1.66 eV and (0/−2) 0.53 eV below HSE06's conduction-band bottom. Not all of that study's levels are settled.", "At a charge of −2, it has 3 Ga at 1.86 Å. At a charge of 0, it has 1 N at 1.44 Å. At a charge of +2, with two unpaired electrons and 75% of the atoms' spin on two N, it has 4 Ga at 1.95 to 2.03 Å, and one N atom has moved 2.5 Å away from it, and two N have formed a bond of 1.27 Å. At a charge of +3, with one unpaired electron and 75% of the atoms' spin on two N, it has 4 Ga at 1.91 to 2.04 Å, and one N atom has moved 2.5 Å away from it, and two N have formed a bond of 1.16 Å.", "The defect's own relaxation in DD-RSH-CAM gained 0.11 eV at +3, 0.01 eV at +2, 0.02 eV at +1, 0.02 eV at 0, 0.04 eV at −1 and 0.06 eV at −2.", "The following capture's numbers are only for information, and aren't settled, since one of its two states isn't counted as stable. At a charge of 0 the defect can capture a hole from the valence-band top, which frees 1.90 eV. The atoms then rearrange, by 13.4 amu^½ Å in mass-weighted distance, and give 1.62 eV to phonons, so the emission peaks at 0.28 eV. Of that relaxation, 0.18 eV is the correction for the cell's size, mostly for the ions' polarisation beyond it. The motion and its forces are only those within the cell. An atom moves by 1.5 Å or more, even to the nearest copy of the final structure. Any error in DD-RSH-CAM's gap passes into these energies. So this capture's relaxation may include a step from one well to another, which one pair of parabolas doesn't describe, and no phonon energy, Huang–Rhys factor, barrier or width is given. This capture is at the level (+1/0), 1.90 eV above the valence-band top and 1.73 eV below the conduction-band bottom. That isn't among the levels above, since the state at a charge of +1 misses being stable by 0.01 eV where it comes nearest. In that state, with one unpaired electron and 58% of the atoms' spin on one N, it has 4 Ga at 1.96 to 2.07 Å, and one N atom has moved 2.5 Å away from it, and two N have formed a bond of 1.35 Å.", "That near the valence-band top, and at so high a charge, (+3/+2) may not lie in the gap at all, given the error of the correction for the cell's size. The study stops at a charge of +3, though the defect may have more electrons to lose. So a level may be missing where the Fermi level is low.", "The search can miss holes that are trapped on separate anions, and the hybrid was given a further start for them only where its notes say so, on one choice of atoms. So a state with several holes may lie lower than any here, by some tenths of an eV or more, which would move or add levels on the valence band's side.", "At a charge of +3 and +2 it has in effect taken one N's site in the first supercell, so the atom without a site is the host's."]}, "run_times": ["HSE06 single point, with a search for lower states, in our DFT code (72 atoms): 219 s on 8 vCPUs (AMD EPYC).", "HSE06 relaxation, with a search for lower states, in our DFT code (72 atoms): 105 s on 8 vCPUs (AMD EPYC).", "HSE06 band edges of the host in our DFT code, 2 runs (4 atoms): 6 to 22 s each on 16 vCPUs (AMD EPYC, Intel Xeon).", "HSE06 relaxation of the host's own cell in our DFT code (4 atoms): 14 s on 8 vCPUs (Intel Xeon).", "HSE06 relaxation, with a search for lower states, in our DFT code, 5 runs (73 atoms): 15 to 48 s each on one H200.", "DD-RSH-CAM single point, with a search for lower states, in our DFT code (72 atoms): 351 s on 8 vCPUs (AMD EPYC).", "DD-RSH-CAM relaxation, with a search for lower states, in our DFT code (72 atoms): 162 s on 8 vCPUs (AMD EPYC).", "DD-RSH-CAM band edges of the host in our DFT code, 2 runs (4 atoms): 8 to 29 s each on 16 vCPUs (AMD EPYC, Intel Xeon).", "DD-RSH-CAM relaxation of the host's own cell in our DFT code (4 atoms): 15 s on 8 vCPUs (AMD EPYC).", "DD-RSH-CAM relaxation, with a search for lower states, in our DFT code, 6 runs (73 atoms): 19 to 61 s each on one H200.", "HSE06 relaxation, with a search for lower states, in our DFT code, 4 runs (73 atoms): 14 to 28 s each on one H100.", "HSE06 single point, with a search for lower states, in our DFT code (73 atoms): 10 s on one H100.", "DD-RSH-CAM relaxation, with a search for lower states, in our DFT code, 4 runs (73 atoms): 25 to 44 s each on one H100.", "DD-RSH-CAM single point, with a search for lower states, in our DFT code (73 atoms): 21 s on one H100.", "HSE06 single point of a reference in our DFT code (2 atoms): 10 s on 8 vCPUs (AMD EPYC).", "r²SCAN single point, with a search for lower states, in our DFT code, 6 runs (72 to 73 atoms): 43 to 162 s each on 8 vCPUs (AMD EPYC, AMD EPYC 9755, Intel Xeon).", "r²SCAN single point of a reference in our DFT code (2 atoms): 9 s on 8 vCPUs (AMD EPYC).", "G₀W₀ of the host in our DFT code (4 atoms): 17 s on 16 vCPUs (Intel Xeon).", "G₀W₀ of a doped supercell in our DFT code (73 atoms): 82 s on 16 vCPUs (AMD EPYC)."]}